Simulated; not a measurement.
{"formula": "Sc3NbRh4", "space_group": "P4/mmm", "property": "electric field gradients and quadrupole couplings", "method": {"name": "r²SCAN", "program": "dft", "known_error": "In our tests on 74 crystals, 83 quadrupole couplings of various elements lay typically 10% from the measured ones, and within 25% four times in five, though small ones can be far off."}, "notes": ["The gradients are for atoms at rest. Vzz is the tensor's principal value of largest size. A coupling is the size of eQVzz/h, for the isotope's tabulated quadrupole moment Q (Stone, IAEA, INDC(NDS)-0833, 2021). A site's number counts its element's sites in the structure's order."], "values": {"sites": {"Sc1": {"Vzz_1e21_V_per_m2": -1.42, "asymmetry": 0.0, "isotope": "45Sc", "quadrupole_coupling_size_MHz": 7.53, "highest_NQR_line_MHz": 1.61}, "Sc2": {"Vzz_1e21_V_per_m2": -1.08, "asymmetry": 0.0, "isotope": "45Sc", "quadrupole_coupling_size_MHz": 5.72, "highest_NQR_line_MHz": 1.23}, "Nb": {"Vzz_1e21_V_per_m2": 0.57, "asymmetry": 0.0, "Vzz_axis": "along c", "isotope": "93Nb", "quadrupole_coupling_size_MHz": 4.37, "highest_NQR_line_MHz": 0.729}, "Rh1": {"Vzz_1e21_V_per_m2": 5.64, "asymmetry": 0.0}, "Rh2": {"Vzz_1e21_V_per_m2": 2.36, "asymmetry": 0.0}}}, "structure": {"cell": {"a": 3.118, "c": 13.444}, "sites": [["Sc", "1a", 0, 0, 0], ["Sc", "2g", 0, 0, 0.2476], ["Nb", "1b", 0, 0, 0.5], ["Rh", "2h", 0.5, 0.5, 0.1246], ["Rh", "2h", 0.5, 0.5, 0.3743]], "relaxed_in": "r²SCAN", "starting_structure": "a calculated one from the Alexandria database"}, "ground_state": {"method": "r²SCAN", "program": "dft", "energy_above_hull_meV_per_atom": 60, "magnetic_order": "none"}, "notes_on_the_results": {"notes": ["By Löwdin's projections, Nb's d orbitals hold 4.15 electrons, and dxy + dx²−y² − (dxz + dyz)/2 − dz² is +0.11, with z along the axis of Vzz. These counts move charge from anions to cations, so they compare only between sites with like neighbours, and to about 0.03 electron. A positive imbalance makes Vzz more positive, but uneven p orbitals, which aren't counted, often outweigh it.", "At Sc1, Sc2, Rh1 and Rh2, a coarser mesh of k-points may change the gradient by up to a quarter, or by 0.04 × 10²¹ V/m² where it is small."]}, "run_times": {"this_property": ["r²SCAN single point with electric field gradients (8 atoms, 2,888 k-points): 16 s on 16 vCPUs (Intel Xeon).", "r²SCAN single point with electric field gradients (8 atoms, 1,452 k-points): 19 s on 4 vCPUs (AMD EPYC).", "r²SCAN single point (8 atoms, 676 k-points): 15 s on 4 vCPUs (AMD EPYC).", "Together these used 6.5 vCPU-minutes."]}}